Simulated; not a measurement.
{"formula": "Ca3GaP", "space_group": "Pnma", "property": "plasma frequency and Fermi velocity", "method": {"name": "r²SCAN+rVV10", "program": "The DFT code and BoltzTraP2 26.3.1", "known_error": "In our tests on 28 metals, its plasma frequencies missed the measured ones by 13% in the median and were mostly too high, most of all in the magnets Fe and FeSn, at 1.7 and 2.6 times the measured."}, "notes": ["BoltzTraP2 interpolated the bands from 190 irreducible k-points. The sums over the Fermi surface are at 300 K, without spin–orbit coupling. The plasma frequency is Drude's, unscreened. All electrons are taken to have one mean free path λ, which isn't calculated. Correlations that make electrons heavier are left out."], "structure": {"cell": {"a": 7.284, "b": 4.407, "c": 16.977}, "sites": [["Ca", "4c", 0.0188, 0.25, 0.0991], ["Ca", "4c", 0.1594, 0.25, 0.7079], ["Ca", "4c", 0.364, 0.25, 0.9448], ["Ga", "4c", 0.1425, 0.25, 0.2962], ["P", "4c", 0.2676, 0.25, 0.5406]], "relaxed_in": "r²SCAN+rVV10", "starting_structure": "a calculated one from the Open Quantum Materials Database"}, "values": {"plasma_frequency_eV": 2.7, "rms_fermi_velocity_1e5_m_per_s": 5.01, "resistivity_times_mean_free_path_1e-16_ohm_m2": 36.3, "lowest_plasma_frequency_eV": 0.58, "highest_plasma_frequency_eV": 3.77, "resistivity_times_mean_free_path_along_best_axis_1e-16_ohm_m2": 22.2, "resistivity_times_mean_free_path_along_worst_axis_1e-16_ohm_m2": 553}, "ground_state": {"method": "r²SCAN+rVV10", "program": "dft", "energy_above_hull_meV_per_atom": 86, "magnetic_order": "none"}, "notes_on_the_results": {"notes": ["The plasma frequency is 3.77 eV along b, 2.70 along a and 0.58 along c, with a root mean square of 2.70. On their own k-mesh, these sums have 0.30 states per eV and atom at the Fermi level.", "The resistivity times λ is 22.2 × 10⁻¹⁶ Ω m² along b, 28.0 along a and 553 along c, with a harmonic mean of 36.3."]}, "run_times": {"this_property": ["r²SCAN+rVV10 single point with band energies, 5 runs (20 atoms, 100 k-points): from 22 s (bands at 36 k-points) to 71 s (bands at 320 k-points) on 16 vCPUs (Intel Xeon), summing to 4.4 min.", "BoltzTraP2, band interpolation and Boltzmann transport, 3 runs (20 atoms): from 3 s (6 bands, 36 irreducible k-points) to 4 s (6 bands, 190 irreducible k-points) on 4 vCPUs (AMD EPYC), summing to 10 s.", "Together these used 71 vCPU-minutes."]}}